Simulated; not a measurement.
{"series": "Core levels of the products of the adsorption of SiH3(NSi2H6) on Si₀.₅Ge₀.₅(100)", "what_changes": "how the surface is ended", "about": "These values are gathered from the members' own records, and the series may have further members that aren't given here. A pair of members is compared in the methods that have both. The methods disagree on it if two put it in opposite orders, each by more than any stated margin, and it's otherwise too close to tell if one is within that margin. Signs are counted likewise. A percentage is null where the mean size is within the margin. Agreement between methods doesn't show that they're right.", "quantities": [{"quantity": "Si 2p3/2 binding energy from the clean face's vacuum level, in eV", "methods_and_checks": ["Plane-wave PAW DFT in VASP 6.6.1, as the difference of total energies with and without a core hole, corrected on a surface for the hole's periodic images. Each functional takes the same structure, which r²SCAN+rVV10 in our DFT code relaxed, mostly from a learned potential's proposal. Each element's binding energies are tied to one measured line, so the functionals' agreement on their size shows little, and it's their changes between members that test them. The runs have a frozen core, and on our test molecules r²SCAN's 2p shifts of Al, Si, P and S were on average 6 to 7% larger than all-electron PySCF's, by up to 0.6 eV, and some metals' were off by as large a share or more. A small shift whose initial- and final-state parts nearly cancel can be off by a larger one. A member with unlike atoms of an element gives the sort that its note names. Unless the quantity names an element, that atom can be of another element from one member to the next, as the one that binds comes first. Outside metals each face has its own zero, its vacuum level, so a change of binding energy between faces includes that of their potentials, and spectra wouldn't show it as it stands. Members can differ in their site and coverage, and their own records have the known errors."], "members": [{"member": "bare Si₀.₅Ge₀.₅(100), with buckled dimers (p(2×2))", "note": "2p3/2 of Si in SiH3, bonded to 3 H, and to Ge of the surface; its sort is unchecked against measurements", "r²SCAN": 105.11, "HSE06": 105.1, "PBEsol": 105.04}, {"member": "Si₀.₅Ge₀.₅(100)-(2×1), with one Cl on each dimer atom", "note": "2p3/2 of Si in H8NSi3, bonded to 2 H and N, and to Cl of the surface; its sort is unchecked against measurements", "r²SCAN": 107.18, "HSE06": 107.22, "PBEsol": 107.04}], "agreement": {"margin": 0.1, "all methods": {"on_each_member's_sign": {"agree": 2, "disagree": 0}, "on_each_pair's_order": {"agree": 1, "disagree": 0}}, "HSE06 against r²SCAN": {"on_each_member's_sign": {"agree": 2, "disagree": 0}, "on_each_pair's_order": {"agree": 1, "disagree": 0}, "mean_difference": 0.015, "mean_absolute_difference_as_percent_of_the_mean_size": 0.0, "mean_absolute_difference_in_changes_between_members_as_percent_of_their_mean_size": 2.4}, "PBEsol against r²SCAN": {"on_each_member's_sign": {"agree": 2, "disagree": 0}, "on_each_pair's_order": {"agree": 1, "disagree": 0}, "mean_difference": -0.105, "mean_absolute_difference_as_percent_of_the_mean_size": 0.1, "mean_absolute_difference_in_changes_between_members_as_percent_of_their_mean_size": 3.4}}}, {"quantity": "shift from free SiH3(NSi2H6)'s Si bonded to 3 H and N, in eV", "methods_and_checks": ["Plane-wave PAW DFT in VASP 6.6.1, as the difference of total energies with and without a core hole, corrected on a surface for the hole's periodic images. Each functional takes the same structure, which r²SCAN+rVV10 in our DFT code relaxed, mostly from a learned potential's proposal. Each element's binding energies are tied to one measured line, so the functionals' agreement on their size shows little, and it's their changes between members that test them. The runs have a frozen core, and on our test molecules r²SCAN's 2p shifts of Al, Si, P and S were on average 6 to 7% larger than all-electron PySCF's, by up to 0.6 eV, and some metals' were off by as large a share or more. A small shift whose initial- and final-state parts nearly cancel can be off by a larger one. A member with unlike atoms of an element gives the sort that its note names. Unless the quantity names an element, that atom can be of another element from one member to the next, as the one that binds comes first. Outside metals each face has its own zero, its vacuum level, so a change of binding energy between faces includes that of their potentials, and spectra wouldn't show it as it stands. Members can differ in their site and coverage, and their own records have the known errors."], "members": [{"member": "bare Si₀.₅Ge₀.₅(100), with buckled dimers (p(2×2))", "note": "2p3/2 of Si in SiH3, bonded to 3 H, and to Ge of the surface; counted from free SiH3(NSi2H6)'s Si bonded to 3 H and N; its sort is unchecked against measurements", "r²SCAN": -2.05, "HSE06": -2.05, "PBEsol": -2.07}, {"member": "Si₀.₅Ge₀.₅(100)-(2×1), with one Cl on each dimer atom", "note": "2p3/2 of Si in H8NSi3, bonded to 2 H and N, and to Cl of the surface; counted from free SiH3(NSi2H6)'s Si bonded to 3 H and N; its sort is unchecked against measurements", "r²SCAN": 0.02, "HSE06": 0.07, "PBEsol": -0.07}], "agreement": {"margin": 0.1, "all methods": {"on_each_member's_sign": {"agree": 1, "disagree": 0, "too_close_to_tell": 1}, "on_each_pair's_order": {"agree": 1, "disagree": 0}}, "HSE06 against r²SCAN": {"on_each_member's_sign": {"agree": 1, "disagree": 0, "too_close_to_tell": 1}, "on_each_pair's_order": {"agree": 1, "disagree": 0}, "mean_difference": 0.025, "mean_absolute_difference_as_percent_of_the_mean_size": 2.4, "mean_absolute_difference_in_changes_between_members_as_percent_of_their_mean_size": 2.4}, "PBEsol against r²SCAN": {"on_each_member's_sign": {"agree": 1, "disagree": 0, "too_close_to_tell": 1}, "on_each_pair's_order": {"agree": 1, "disagree": 0}, "mean_difference": -0.055, "mean_absolute_difference_as_percent_of_the_mean_size": 5.3, "mean_absolute_difference_in_changes_between_members_as_percent_of_their_mean_size": 3.4}}}, {"quantity": "N 1s binding energy from the clean face's vacuum level, in eV", "methods_and_checks": ["Plane-wave PAW DFT in VASP 6.6.1, as the difference of total energies with and without a core hole, corrected on a surface for the hole's periodic images. Each functional takes the same structure, which r²SCAN+rVV10 in our DFT code relaxed, mostly from a learned potential's proposal. Each element's binding energies are tied to one measured line, so the functionals' agreement on their size shows little, and it's their changes between members that test them. The runs have a frozen core, and on our test molecules r²SCAN's 2p shifts of Al, Si, P and S were on average 6 to 7% larger than all-electron PySCF's, by up to 0.6 eV, and some metals' were off by as large a share or more. A small shift whose initial- and final-state parts nearly cancel can be off by a larger one. A member with unlike atoms of an element gives the sort that its note names. Unless the quantity names an element, that atom can be of another element from one member to the next, as the one that binds comes first. Outside metals each face has its own zero, its vacuum level, so a change of binding energy between faces includes that of their potentials, and spectra wouldn't show it as it stands. Members can differ in their site and coverage, and their own records have the known errors."], "members": [{"member": "bare Si₀.₅Ge₀.₅(100), with buckled dimers (p(2×2))", "note": "1s of N in H6NSi2, bonded to 2 Si, and to Si of the surface; its sort is unchecked against measurements", "r²SCAN": 402.35, "HSE06": 402.34, "PBEsol": 402.42}, {"member": "Si₀.₅Ge₀.₅(100)-(2×1), with one Cl on each dimer atom", "note": "1s of N in H8NSi3, bonded to 3 Si; its sort is unchecked against measurements", "r²SCAN": 403.24, "HSE06": 403.26, "PBEsol": 403.33}], "agreement": {"margin": 0.1, "all methods": {"on_each_member's_sign": {"agree": 2, "disagree": 0}, "on_each_pair's_order": {"agree": 1, "disagree": 0}}, "HSE06 against r²SCAN": {"on_each_member's_sign": {"agree": 2, "disagree": 0}, "on_each_pair's_order": {"agree": 1, "disagree": 0}, "mean_difference": 0.005, "mean_absolute_difference_as_percent_of_the_mean_size": 0.0, "mean_absolute_difference_in_changes_between_members_as_percent_of_their_mean_size": 3.4}, "PBEsol against r²SCAN": {"on_each_member's_sign": {"agree": 2, "disagree": 0}, "on_each_pair's_order": {"agree": 1, "disagree": 0}, "mean_difference": 0.08, "mean_absolute_difference_as_percent_of_the_mean_size": 0.0, "mean_absolute_difference_in_changes_between_members_as_percent_of_their_mean_size": 2.2}}}, {"quantity": "shift from free SiH3(NSi2H6)'s N bonded to 3 Si, in eV", "methods_and_checks": ["Plane-wave PAW DFT in VASP 6.6.1, as the difference of total energies with and without a core hole, corrected on a surface for the hole's periodic images. Each functional takes the same structure, which r²SCAN+rVV10 in our DFT code relaxed, mostly from a learned potential's proposal. Each element's binding energies are tied to one measured line, so the functionals' agreement on their size shows little, and it's their changes between members that test them. The runs have a frozen core, and on our test molecules r²SCAN's 2p shifts of Al, Si, P and S were on average 6 to 7% larger than all-electron PySCF's, by up to 0.6 eV, and some metals' were off by as large a share or more. A small shift whose initial- and final-state parts nearly cancel can be off by a larger one. A member with unlike atoms of an element gives the sort that its note names. Unless the quantity names an element, that atom can be of another element from one member to the next, as the one that binds comes first. Outside metals each face has its own zero, its vacuum level, so a change of binding energy between faces includes that of their potentials, and spectra wouldn't show it as it stands. Members can differ in their site and coverage, and their own records have the known errors."], "members": [{"member": "bare Si₀.₅Ge₀.₅(100), with buckled dimers (p(2×2))", "note": "1s of N in H6NSi2, bonded to 2 Si, and to Si of the surface; counted from free SiH3(NSi2H6)'s N bonded to 3 Si; its sort is unchecked against measurements", "r²SCAN": -1.51, "HSE06": -1.54, "PBEsol": -1.58}, {"member": "Si₀.₅Ge₀.₅(100)-(2×1), with one Cl on each dimer atom", "note": "1s of N in H8NSi3, bonded to 3 Si; counted from free SiH3(NSi2H6)'s N bonded to 3 Si; its sort is unchecked against measurements", "r²SCAN": -0.63, "HSE06": -0.61, "PBEsol": -0.68}], "agreement": {"margin": 0.1, "all methods": {"on_each_member's_sign": {"agree": 2, "disagree": 0}, "on_each_pair's_order": {"agree": 1, "disagree": 0}}, "HSE06 against r²SCAN": {"on_each_member's_sign": {"agree": 2, "disagree": 0}, "on_each_pair's_order": {"agree": 1, "disagree": 0}, "mean_difference": -0.005, "mean_absolute_difference_as_percent_of_the_mean_size": 2.3, "mean_absolute_difference_in_changes_between_members_as_percent_of_their_mean_size": 5.7}, "PBEsol against r²SCAN": {"on_each_member's_sign": {"agree": 2, "disagree": 0}, "on_each_pair's_order": {"agree": 1, "disagree": 0}, "mean_difference": -0.06, "mean_absolute_difference_as_percent_of_the_mean_size": 5.6, "mean_absolute_difference_in_changes_between_members_as_percent_of_their_mean_size": 2.3}}}, {"quantity": "shift from the substrate's own line, of a surface atom that the species has changed, in eV", "methods_and_checks": ["Plane-wave PAW DFT in VASP 6.6.1, as the difference of total energies with and without a core hole, corrected on a surface for the hole's periodic images. Each functional takes the same structure, which r²SCAN+rVV10 in our DFT code relaxed, mostly from a learned potential's proposal. Each element's binding energies are tied to one measured line, so the functionals' agreement on their size shows little, and it's their changes between members that test them. The runs have a frozen core, and on our test molecules r²SCAN's 2p shifts of Al, Si, P and S were on average 6 to 7% larger than all-electron PySCF's, by up to 0.6 eV, and some metals' were off by as large a share or more. A small shift whose initial- and final-state parts nearly cancel can be off by a larger one. A member with unlike atoms of an element gives the sort that its note names. Unless the quantity names an element, that atom can be of another element from one member to the next, as the one that binds comes first. Outside metals each face has its own zero, its vacuum level, so a change of binding energy between faces includes that of their potentials, and spectra wouldn't show it as it stands. Members can differ in their site and coverage, and their own records have the known errors."], "members": [{"member": "bare Si₀.₅Ge₀.₅(100), with buckled dimers (p(2×2))", "note": "2p3/2 of surface Si bonded to Si and 2 Ge, and to N of the species; its sort is unchecked against measurements", "r²SCAN": 0.61, "HSE06": 0.62, "PBEsol": 0.54}, {"member": "Si₀.₅Ge₀.₅(100)-(2×1), with one Cl on each dimer atom", "note": "3d5/2 of surface Ge bonded to H and 3 Si; its sort is unchecked against measurements", "r²SCAN": 0.12, "HSE06": 0.11, "PBEsol": 0.1}], "agreement": {"margin": 0.1, "all methods": {"on_each_member's_sign": {"agree": 1, "disagree": 0, "too_close_to_tell": 1}, "on_each_pair's_order": {"agree": 1, "disagree": 0}}, "HSE06 against r²SCAN": {"on_each_member's_sign": {"agree": 2, "disagree": 0}, "on_each_pair's_order": {"agree": 1, "disagree": 0}, "mean_difference": 0.0, "mean_absolute_difference_as_percent_of_the_mean_size": 2.7, "mean_absolute_difference_in_changes_between_members_as_percent_of_their_mean_size": 4.1}, "PBEsol against r²SCAN": {"on_each_member's_sign": {"agree": 1, "disagree": 0, "too_close_to_tell": 1}, "on_each_pair's_order": {"agree": 1, "disagree": 0}, "mean_difference": -0.045, "mean_absolute_difference_as_percent_of_the_mean_size": 12.3, "mean_absolute_difference_in_changes_between_members_as_percent_of_their_mean_size": 10.2}}}]}